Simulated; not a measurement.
{"formula": "NaSrAs", "space_group": "P-62m", "property": "effective masses", "method": {"name": "r²SCAN+rVV10 without spin–orbit coupling or phonons, as the bare bands' conductivity masses, averaged over each edge's carriers at 300 K", "program": "The DFT code and BoltzTraP2 26.3.1", "known_error": "In our tests against HSE06 with spin–orbit coupling, r²SCAN's mean masses were 8% off for the electrons of 12 semiconductors and 13% off for the holes of nine, which were mostly too light."}, "notes": ["A carrier's mass is the harmonic mean over directions.", "The distance to the next band is the least at one k-point, among the states within 0.1 eV of the edge.", "The remaining notes are on the crystal's structure and ground state.", "The gap in r²SCAN+rVV10 is typically 20 to 30% too narrow, by our tests."], "values": {"electron_mass_mₑ": 0.18, "electron_masses_by_direction_mₑ": {"in the ab plane": 0.2, "along c": 0.15}, "electron_density_of_states_mass_mₑ": 0.17, "effective_density_of_conduction_states_at_300_K_per_cm3": 1.7e+18, "conduction_bottom_at": "Γ", "distance_to_the_next_conduction_band_eV": 0.27, "hole_mass_mₑ": 0.5, "hole_masses_by_direction_mₑ": {"in the ab plane": 1.6, "along c": 0.21}, "hole_density_of_states_mass_mₑ": 0.72, "effective_density_of_valence_states_at_300_K_per_cm3": 1.5e+19, "valence_top_at": "Γ", "distance_to_the_next_valence_band_eV": 0.12}, "structure": {"cell": {"a": 7.79, "c": 4.57}, "sites": [["Na", "3f", 0.2416, 0, 0], ["Sr", "3g", 0.5842, 0, 0.5], ["As", "1b", 0, 0, 0.5], ["As", "2c", "1/3", "2/3", 0]], "relaxed_in": "r²SCAN+rVV10", "starting_structure": "a measured one from the Crystallography Open Database"}, "ground_state": {"method": "r²SCAN+rVV10", "program": "dft", "energy_above_hull_meV_per_atom": 0, "magnetic_order": "none"}, "run_times": {"this_property": ["r²SCAN+rVV10 single point with band energies, 3 runs (9 atoms, 45 k-points): from 14 s (bands at 57 k-points) to 16 s (bands at 47 k-points) on 4 vCPUs (AMD EPYC), summing to 45 s.", "r²SCAN+rVV10 single point with band energies, 3 runs (9 atoms, 45 k-points): from 9 s (bands at 87 k-points) to 13 s (bands at 320 k-points) on 16 vCPUs (AMD EPYC), summing to 34 s.", "BoltzTraP2, band interpolation and Boltzmann transport (9 atoms, 6 bands, 193 irreducible k-points): 9 s on 4 vCPUs (AMD EPYC).", "Together these used 13 vCPU-minutes."]}}